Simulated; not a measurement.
{"formula": "YSnF7", "space_group": "P2_1", "property": "a calculation that gave no result", "of": {"calculation": "quasi-harmonic phonons", "settings": {"functional": "r2SCAN", "axes": true}}, "method": {"name": "quasi-harmonic phonons, for the crystal as relaxed in r²SCAN", "program": "dft"}, "notes": ["The remaining notes are on the crystal's structure and ground state.", "A real form can lie above another if it is made at high pressure or temperature. DFT can also misrank two forms, as r²SCAN puts rutile above anatase, and hcp Co above bcc.", "The gap of a halide in r²SCAN is typically 25 to 35% too narrow, by our tests."], "caution": "The crystal's structure or ground state is in some doubt; see the notes after the results.", "structure": {"cell": {"a": 5.962, "b": 5.681, "c": 8.134, "beta": 102.74}, "sites": [["Y", "2a", 0.1563, 0, 0.1884], ["Sn", "2a", 0.3123, -0.0084, 0.7258], ["F", "2a", 0.0553, 0.2149, 0.706], ["F", "2a", 0.0384, 0.2972, 0.0192], ["F", "2a", 0.1074, 0.7143, 0.708], ["F", "2a", 0.2666, 0.9982, 0.4797], ["F", "2a", 0.3691, 0.991, 0.973], ["F", "2a", 0.4546, 0.7439, 0.2591], ["F", "2a", 0.4339, 0.2673, 0.2674]], "relaxed_in": "r²SCAN", "starting_structure": "a measured one from the Crystallography Open Database"}, "ground_state": {"method": "r²SCAN", "program": "dft", "energy_above_hull_meV_per_atom": 8, "magnetic_order": "none"}, "notes_on_the_results": {"notes": ["The expansion isn't settled, since near the volume that zero-point motion gives the crystal there is an imaginary mode of 8i cm⁻¹ at q = (1/2, 0, 1/2), which has 96% of its kinetic energy on F. The energy's lowest curvature along any of the modes is −0.005 eV/Å², which here the atoms' finite shifts or the k-points could feign, so whether the crystal is unstable isn't known. Wavevectors q are in the reciprocal axes of the conventional cell.", "The remaining notes are on the crystal's structure and ground state.", "The crystal lies 8 meV per atom above another structure of this formula, one from the Materials Project in space group P2_1/c."]}, "run_times": {"this_calculation": ["The learned potential PET-OMAD, relaxation, and quasi-harmonic phonons in supercells (18-atom unit cell): 1.9 min on 16 vCPUs (AMD EPYC).", "The learned potential PET-MAD, relaxation, and quasi-harmonic phonons in supercells (18-atom unit cell): 3.2 min on 16 vCPUs (AMD EPYC).", "The learned potential PET-OMat, relaxation (18 atoms): 13 s on 16 vCPUs (AMD EPYC).", "The learned potential PET-MAD, search for soft phonons and shears in small supercells, with nothing relaxed (18-atom unit cell, 8 irreducible q-points): 70 s on 4 vCPUs (AMD EPYC).", "The learned potential PET-OMat, search for soft phonons and shears in small supercells, with nothing relaxed (18-atom unit cell, 8 irreducible q-points): 54 s on 4 vCPUs (AMD EPYC).", "r²SCAN single point, 90 runs: from 20 s (36 atoms, 18 k-points) to 66 s (18 atoms, 90 k-points) on 4 vCPUs (Intel Xeon), summing to 60 min.", "r²SCAN single point, 435 runs: from 7 s (36 atoms, 18 k-points) to 39 s (36 atoms, 24 k-points) on 16 vCPUs, summing to 94 min.", "Together these used 31 vCPU-hours."]}}